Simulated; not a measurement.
{"formula": "LaGaO3", "space_group": "R-3c", "property": "point defect", "of": {"defect": "Zr on La's site"}, "method": {"name": "r²SCAN supercell at one k-point, searched from several starting structures in PBEsol, relaxed in VASP, given its energies by single points in our DFT code, corrected for its size, and set against HSE06's band edges", "program": "VASP 6.6.1 for the supercells' structures, with our DFT code for their energies, our DFT code for the band edges and the permittivity, and pydefect 0.10.1 for the correction", "known_error": "Twenty donors' levels were 0.15 eV from measured ones on average, but the seven deeper than 0.1 eV were 0.4 off and the worst 1.4; formation energies were 0.5 eV off for Schottky and Frenkel pairs, nearly all in halides, and a like calculation of neutral oxygen vacancies was 0.8 eV off. All those tests but the oxygen vacancies' had VASP's energies for the supercells, and not our DFT code's. The cells weren't relaxed again in our DFT code, which would usually change the energies only slightly."}, "notes": ["Charges from +1 to −1 were calculated, in a supercell of 60 atoms whose images lie 9.5 Å apart. There, at one mean-value k-point, away from Γ, VASP relaxed ten defect structures with PBEsol, and then, with r²SCAN, the best at each charge that the defect held. A relaxation stops, often at its first step in the second functional, once it is predicted to gain under 4 meV more in the first or 8 meV in the second, and that gain is counted. One that runs out of steps may have up to 50 meV left. The size correction (after Kumagai and Oba) uses a static permittivity of 25 to 42 by axis.", "Places off the site weren't searched at a charge of +1, and so small an ion may lie lower at one. Only the nearest neighbours are listed, so longer bonds may be left out. HSE06 often makes so wide a gap too narrow, by a few tenths of an eV or, in the widest, by over 2 eV, so levels may lie further from one edge or both than is given, and one just inside the true gap may be missed. The edges' error also passes into the formation energies of charged states, and of those with a shallow or localised carrier.", "The remaining notes are on the crystal's structure and ground state.", "The gap in r²SCAN is typically 20 to 30% too narrow, by our tests."], "caution": "Some of these results are doubtful; see the notes after them.", "values": {"host_band_gap_eV": 5.47, "stable_charges": [1, 0], "further_charges_may_be_stable": true, "transition_levels": [{"charges": "+1/0", "above_valence_band_eV": null, "below_conduction_band_eV": null}], "formation_energy_with_fermi_level_at_valence_band_top_eV": {"+1": -1.37, "0": null, "-1": 8.89}, "formation_energy_with_fermi_level_in_mid_gap_eV": 1.37, "growth_for_these_energies": {"favours_the_defect": "most", "chemical_potentials_from_elements_at_0_K_eV": {"Zr": -4.53, "La": -4.5}, "in_equilibrium_with": ["solid La₃Ga₅O₁₂ from the Materials Project", "solid GaO from our own calculations", "solid La₂Zr₂O₇ from the Materials Project"]}, "unpaired_electrons": {"+1": 0, "0": 1}}, "structure": {"cell": {"a": 5.531, "c": 13.351}, "sites": [["La", "6a", 0, 0, 0.25], ["Ga", "6b", 0, 0, 0], ["O", "18e", 0.4389, 0, 0.25]], "relaxed_in": "r²SCAN", "starting_structure": "a calculated one from the Materials Project"}, "ground_state": {"method": "r²SCAN", "program": "our DFT code", "energy_above_hull_meV_per_atom": 0, "magnetic_order": "none"}, "notes_on_the_results": {"notes": ["Aligned by the mean electrostatic potential, HSE06's valence-band top lies 0.75 eV below r²SCAN's, and its conduction-band bottom 0.28 eV above r²SCAN's, whose gap is 4.44 eV with the supercell's settings. Unless it is said below, a deep level stays put while those edges move, so its depth changes by that edge's shift.", "The formation energies and levels are from single points in our DFT code with r²SCAN, at the same k-point, on the structures that VASP relaxed: the perfect cell's and the defect's at charges of +1, 0 and −1, and also as the trapped electron distorts it. The elements' energies are our DFT code's too, as the chemical potentials are. The structures, the spins, the orbitals that decide which states count and the relaxation that follows a capture are VASP's. So are r²SCAN's own gap and band edges above.", "It isn't known whether the defect can turn negative.", "At a charge of +1, it has 7 O at 2.14 to 2.65 Å, where La had 9 O at 2.43 to 2.76 Å (of which 2 O are now 3.28 to 3.34 Å away), and lies 0.4 Å off the site. At a charge of 0 the defect has the localised electron. 81% of its orbital is on one Zr. The Zr's 7 bonds to O, of 2.14 to 2.65 Å, change by between −0.16 and +0.40 Å. The Zr moves 0.22 Å relative to those neighbours.", "At a charge of −1 it or the atoms near it can rearrange, but the best such structure that was found misses being stable by 0.48 eV where it comes nearest: it has 6 O at 2.20 to 2.66 Å, where La had 9 O at 2.43 to 2.76 Å (of which 4 O are now 3.01 to 3.58 Å away), and lies 0.8 Å off the site.", "The following capture's numbers are only for information, and aren't settled, since the energy of one of its two charges isn't. At a charge of 0 the defect can capture a hole from the valence-band top, which frees 4.31 eV. The atoms then move, by 3.7 amu^½ Å in mass-weighted distance, and give 0.96 eV to phonons, so the emission peaks at 3.35 eV. Of that relaxation, 0.41 eV is the correction for the cell's size, mostly for the ions' polarisation beyond it. The motion and its forces are only those within the cell. By the forces that set off that motion, the phonons' mean energy is 58 meV, and so the Huang–Rhys factor is 16. That makes the band 0.55 eV wide at half its height in the cold, and 0.62 eV at 300 K. The two states' parabolas cross 2.9 eV up, which is the classical barrier to capture without light. Any error in HSE06's gap passes into these energies.", "Where Zr has a partly filled d or f shell, its levels are less sure, since r²SCAN misplaces such a shell. Much of the conduction-band bottom lies on La, whose 4f levels r²SCAN misplaces, so the defect's levels are less sure than usual.", "At a charge of 0 the electron settles deeply on Zr, whose empty d levels r²SCAN may put far too low, so that charge's energy and levels aren't settled.", "These numbers aren't settled, and are only for information. With the Fermi level at the valence-band top, the formation energy came out at 2.94 eV at a charge of 0. A localised carrier's energy is from an orbital of the distorted cell without it, and moves with its band edge from r²SCAN to HSE06. Counted from the valence-band top, the runs put the level (+1/0) at 4.31 eV.", "O₂ is taken as no richer than at 1000 K and 1 bar, and all else is at 0 K. With the Fermi level less than 1.37 eV above the valence-band top its energy is below zero, so it would form until it had pushed the Fermi level back.", "Another form of this crystal is 1 meV per atom lower, so this one may be unstable to a distortion that this supercell can't hold."]}, "run_times": {"this_property": ["Our DFT code, r²SCAN single point, 6 runs: from 5 s (10 atoms, 80 k-points) to 20 s (60 atoms, 1 k-point, spin-polarised) on 4 vCPUs, summing to 79 s.", "Our DFT code, HSE06 single point with band energies (10 atoms, 50 k-points, bands at 1 k-point): 29 s on 16 vCPUs (AMD EPYC).", "Our DFT code, r²SCAN single point with band energies, 2 runs (10 atoms, 243 k-points): 6 s (bands at 4 k-points) and 6 s (bands at 16 k-points) on 4 vCPUs.", "Our DFT code, r²SCAN DFPT Γ-point phonons, permittivity and Born charges with their ground state (10 atoms, 80 k-points, further k-points of its own for the field's response): 20 s on 16 vCPUs (AMD EPYC).", "pydefect, finite-size charge corrections, 17 runs: 1 to 3 s each on 4 vCPUs (AMD EPYC), summing to 42 s.", "Its runs, timed or not, include those on the perfect crystal, and any on an element, but not those behind its hull of competing phases."]}}